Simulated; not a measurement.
{"formula": "Ba2GaSbO6", "space_group": "Fm-3m", "property": "electric field gradients and quadrupole couplings", "method": {"name": "r²SCAN", "program": "dft", "known_error": "In our tests on 74 crystals, 83 quadrupole couplings of various elements lay typically 10% from the measured ones, and within 25% four times in five, though small ones can be far off."}, "notes": ["The gradients are for atoms at rest. Vzz is the tensor's principal value of largest size. A coupling is the size of eQVzz/h, for the isotope's tabulated quadrupole moment Q (Stone, IAEA, INDC(NDS)-0833, 2021).", "Spin–orbit coupling is left out, which can move the gradients at and beside Sb. In our tests it moved some heavy elements' by next to nothing, and Bi's in Bi₂Se₃ by over half.", "The remaining notes are on the crystal's structure and ground state.", "The gap in r²SCAN is typically 20 to 30% too narrow, by our tests."], "values": {"sites": {"Ba": {"Vzz_1e21_V_per_m2": 0.0}, "Ga": {"Vzz_1e21_V_per_m2": 0.0}, "Sb": {"Vzz_1e21_V_per_m2": 0.0}, "O": {"Vzz_1e21_V_per_m2": 12.4, "asymmetry": 0.0, "Vzz_axis": "along ⟨100⟩ (along its bonds to Ga and Sb)", "isotope": "17O", "quadrupole_coupling_size_MHz": 7.67, "highest_NQR_line_MHz": 2.3}}}, "structure": {"cell": {"a": 8.059}, "sites": [["Ba", "8c", 0.25, 0.25, 0.25], ["Ga", "4a", 0, 0, 0], ["Sb", "4b", 0.5, 0.5, 0.5], ["O", "24e", 0.2513, 0, 0]], "relaxed_in": "r²SCAN", "starting_structure": "a calculated one from the Alexandria database"}, "ground_state": {"method": "r²SCAN", "program": "dft", "energy_above_hull_meV_per_atom": 0, "magnetic_order": "none"}, "notes_on_the_results": {"notes": ["Among the atoms of O, Vzz lies along 3 different directions.", "By Löwdin's projections, O's p orbital along the axis of Vzz holds 1.49 electrons, and the two across it 1.78 each on average. These counts move charge from anions to cations, so they compare only between sites with like neighbours, and to about 0.03 electron. In our tests such counts followed large changes of a gradient, but not always those of about 10%."]}, "run_times": {"this_property": ["r²SCAN single point with electric field gradients (10 atoms, 7×7×7 k-mesh): 7 s on 4 vCPUs (AMD EPYC).", "r²SCAN single point (10 atoms, 7×7×7 k-mesh): 4 s on 4 vCPUs (AMD EPYC).", "Together these used 44 vCPU-seconds."]}}